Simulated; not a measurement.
{"property": "how strain changes a point defect's energies", "host": "rock-salt TiN", "formula": "TiN", "defect": "Zr on a site of Ti", "symbol": "Zr_Ti", "method": "Plane-wave PAW DFT, in a supercell of 128 sites with 6×6×6 k-points, Methfessel–Paxton smearing of 0.2 eV and the defect's own symmetry, at 0 K and without vibrations, dispersion or spin–orbit coupling. It started on that site and was rattled and relaxed, and no other site was searched. PBEsol relaxed the atoms to 0.005 eV/Å without strain, and to 0.01 at each strain of the series. r²SCAN and RPBE each moved the atoms again, without strain. Each method has its own lattice and elastic constants, and its cutoff's middle is 510 eV in PBEsol, 570 eV in r²SCAN and 510 eV in RPBE. Each relaxed cell was searched for lower electronic states of that symmetry. A strained one starts from the unstrained structure and magnetic order, so another form may come lower under strain. Dipoles come from the stress less the perfect supercell's, averaged over the defect's own symmetry.", "known_error": "On about 4×4×4 k-points the main method (PBEsol, or RPBE in Fe, Co and Ni) missed 63 measured volumes of solutes and vacancies in elemental metals by just over 25% of their mean size on average, with every clear sign right, which narrowly fails a mark that was set beforehand. It was worst in iron and for both vacancies that were checked, whose contractions came out about twice the measured ones. No compound was checked. The series' departures from straight lines depend on the k-mesh, and are unsure.", "definitions": "Strain and stress are positive in tension. The conventional cell's a lies along x and its b in the plane of x and y, and tensors are listed as xx, yy, zz, yz, xz and xy. The elastic dipole is minus the formation energy's slope in the strain, with the atoms' chemical potentials fixed. The relaxation volume is that energy's slope in the pressure, where 1 Å³ is 6.24 meV/GPa. It's the crystal's change of volume at a fixed number of sites. An atom's listed neighbours are only its nearest, and may leave out bonds that are over about a tenth longer. Under biaxial strain the crystal is a film on the named plane with a free face, and under uniaxial stress a bar along the named direction with free sides, both by linear elasticity.", "notes": [], "host_crystal": {"space_group": "Fm-3m", "a_b_c_Å": {"PBEsol": [4.204, 4.204, 4.204], "r²SCAN": [4.232, 4.232, 4.232], "RPBE": [4.274, 4.274, 4.274]}, "volume_per_atom_Å3": {"PBEsol": 9.29, "r²SCAN": 9.47, "RPBE": 9.76}, "bulk_modulus_GPa": {"PBEsol": 301, "r²SCAN": 296, "RPBE": 262}, "elastic_constants_in_PBEsol_GPa": {"C11": 644, "C12": 129, "C44": 173}}, "structure_in_PBEsol": {"point_group_within_0.04_Å": "m-3m", "in_words": "One Zr has 6 N at 2.17 Å, and lies on a site of Ti, which in the perfect crystal has 6 neighbours at a mean 2.10 Å.", "nearest_atoms_Å": ["Zr 0.00 0.00 0.00", "N 2.17 0.00 0.00", "N 0.00 0.00 -2.17", "N 0.00 0.00 2.17", "N 0.00 -2.17 0.00", "N 0.00 2.17 0.00", "N -2.17 0.00 0.00"]}, "Bader_charges_and_volumes_in_PBEsol": "Zr +1.94 e and 10.3 Å³; the perfect host's N -1.73 e and 10.8 Å³; the perfect host's Ti +1.73 e and 7.8 Å³", "elastic_dipole_eV": {"PBEsol": [10.6, 10.6, 10.6, 0.0, 0.0, 0.0], "r²SCAN": [10.8, 10.8, 10.8, 0.0, 0.0, 0.0], "RPBE": [9.6, 9.6, 9.6, 0.0, 0.0, 0.0]}, "relaxation_volume_Å3": {"PBEsol": 5.6, "r²SCAN": 5.8, "RPBE": 5.9}, "slopes_of_the_formation_energy": {"meV_per_%_of_biaxial_strain": {"(0 0 1)": {"PBEsol": -169, "r²SCAN": -169, "RPBE": -148}}, "meV_per_%_of_strain_under_uniaxial_stress": {"[1 0 0]": {"PBEsol": -70, "r²SCAN": -69, "RPBE": -60}}}, "agreement_of_the_methods": "Each of the defect's volumes and slopes has 3 methods. Of the 3 that aren't close to zero, they agree on every sign, and their range is a median 12% of the largest size.", "series_in_PBEsol": {"hydrostatic_pressure": {"volume_change_%": [-1.5, 0.0, 1.5], "pressure_GPa": [4.67, 0.0, -4.36], "defect": {"change_in_formation_energy_meV": [162, 0, -155], "mean_distance_from_Zr_to_its_6_nearest_N_Å": [2.161, 2.17, 2.18]}}, "biaxial_strain_on_(0 0 1)": {"strain_%": [-2.0, -1.0, 0.0, 1.0, 2.0], "stress_GPa": [-16.43, -7.69, 0.0, 6.76, 12.67], "volume_change_per_unit_strain": 1.6, "defect": {"change_in_formation_energy_meV": [372, 177, 0, -161, -307], "mean_distance_from_Zr_to_its_6_nearest_N_Å": [2.149, 2.16, 2.17, 2.18, 2.19]}}, "uniaxial_stress_along_[1 0 0]": {"strain_%": [-1.0, 0.0, 1.0], "stress_GPa": [-6.35, 0.0, 5.67], "volume_change_per_unit_strain": 0.67, "defect": {"change_in_formation_energy_meV": [74, 0, -67], "mean_distance_from_Zr_to_its_6_nearest_N_Å": [2.166, 2.17, 2.174]}}}, "run_times": ["PBEsol relaxation, in the DFT code (128 atoms): 51 s on 32 vCPUs (AMD EPYC 9755).", "PBEsol relaxation and search for lower states of the perfect supercell, in the DFT code (128 atoms): 64 s on 32 vCPUs (AMD EPYC).", "PBEsol relaxation and search for lower states, in the DFT code (128 atoms): 219 s on 32 vCPUs (Intel Xeon).", "PBEsol relaxations and searches for lower states under strain of the perfect supercell, in the DFT code, 3 runs (128 atoms): 137 to 483 s each on 32 vCPUs (AMD EPYC).", "PBEsol relaxations and searches for lower states under strain, in the DFT code, 3 runs (128 atoms): 593 to 3,640 s each on 32 vCPUs (AMD EPYC, AMD EPYC 9755, Intel Xeon).", "r²SCAN relaxation and search for lower states of the perfect supercell, in the DFT code (128 atoms): 95 s on 32 vCPUs (AMD EPYC).", "r²SCAN relaxation and search for lower states, in the DFT code (128 atoms): 321 s on 32 vCPUs (AMD EPYC).", "RPBE relaxation and search for lower states of the perfect supercell, in the DFT code (128 atoms): 60 s on 32 vCPUs (AMD EPYC).", "RPBE relaxation and search for lower states, in the DFT code (128 atoms): 147 s on 32 vCPUs (AMD EPYC)."]}